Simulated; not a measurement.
{"formula": "CuTe2Cl", "space_group": "P2_1/c", "property": "band gap under pressure", "method": {"name": "r²SCAN+rVV10, from cells of slightly less and more volume with the shape and atoms relaxed, at 0 K", "program": "dft", "known_error": "In our tests of r²SCAN on nine mostly stiff crystals without moments, the gap's dE/d ln V was on average 1.0 eV from the measured one and its dE/dP 7 meV per GPa, though a soft crystal's error per GPa can be many times that."}, "notes": ["Its molecules, chains or layers are only weakly bound to one another, so the modulus, and any slope per GPa, is rough.", "The slopes leave out spin–orbit coupling, which can change them.", "The remaining notes are on the crystal's structure and ground state.", "r²SCAN+rVV10 puts Cu's and Ag's filled d levels too high, so such a compound's gap is typically 0.6 to 1.1 eV too narrow, and can close."], "caution": "Some of these results are doubtful; see the notes after them.", "structure": {"cell": {"a": 8.167, "b": 4.976, "c": 12.093, "beta": 117.49}, "sites": [["Cu", "4e", 0.1721, 0.1451, 0.2484], ["Te", "4e", 0.2653, 0.0094, 0.6351], ["Te", "4e", 0.4181, 0.7061, 0.8591], ["Cl", "4e", 0.0887, 0.1038, 0.877]], "relaxed_in": "r²SCAN+rVV10", "starting_structure": "a measured one from the Crystallography Open Database"}, "values": {"gap_slope_with_pressure_meV_per_GPa": -67.8, "gap_slope_with_log_volume_eV": 1.43, "least_direct_gap_slope_with_log_volume_eV": 0.54, "hydrostatic_bulk_modulus_GPa": 21.1}, "ground_state": {"method": "r²SCAN+rVV10", "program": "dft", "energy_above_hull_meV_per_atom": 0, "band_gap_eV": 0.62, "band_gap_with_spin_orbit_eV": 0.6, "magnetic_order": "none"}, "notes_on_the_results": {"notes": ["With 2% less and more volume (steps of 0.02 in ln V), and the shape and atoms relaxed, the pressure changes by +0.45 and −0.40 GPa, which is a bulk modulus of 21.1 GPa. Each 1% of volume changes a by 0.08%, b by 0.50% and c by 0.32%, and the angles too.", "The r²SCAN+rVV10 gap changes by −28 meV when squeezed and by +30 meV when stretched, so dE/d ln V is 1.43 eV and dE/dP is −67.8 meV per GPa.", "The least direct gap changes by −10 meV when squeezed and by +11 meV when stretched, so its dE/d ln V is 0.54 eV and its dE/dP is −25.4 meV per GPa.", "A slope of under 1 eV in the volume is within the method's error, so even its sign is unsure.", "The remaining notes are on the crystal's structure and ground state.", "Learned potentials relaxed some other structures of this formula and put them higher, and DFT didn't calculate them, so one may still be lower."]}, "run_times": {"this_property": ["r²SCAN+rVV10 relaxation in a fixed cell, 7 runs (16 atoms, 96 k-points): from 11 s (1 step) to 1.9 min (5 steps) on 16 vCPUs, summing to 6.5 min.", "r²SCAN+rVV10 single point with band energies, 3 runs (16 atoms, 60 k-points, bands at 35 k-points): 7 to 21 s each on 16 vCPUs, summing to 43 s.", "Together these used 1.9 vCPU-hours."]}}